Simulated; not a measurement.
{"formula": "La3Ge4", "space_group": "Immm", "property": "Bader charges", "method": {"name": "r²SCAN, with Bader's analysis of the density", "program": "our DFT code", "known_error": "In our tests on over 100 crystals, our DFT code's and VASP's mean charges of an element differed by 0.01 e in the median, and by about 0.3 e at most, in perchlorates, where our DFT code's match a calculation with all the electrons."}, "notes": ["Sites are numbered by element in the order of the structure's list, and are given only where an element's atoms differ by 0.05 e or more.", "A Bader charge is not an oxidation state: in a salt it's usually smaller, and in an alloy it also counts how the atoms share the space.", "Our own script averages the atoms' charges, and gives any maximum of the density on a bond between two like atoms of a non-metal or metalloid to those atoms.", "Electrons between the atoms, as in an electride, count as an atom's unless the density has a maximum there."], "caution": "The crystal's structure or ground state is in some doubt; see the notes after the results.", "structure": {"cell": {"a": 4.137, "b": 4.624, "c": 18.79}, "sites": [["La", "2a", 0, 0, 0], ["La", "4j", 0.5, 0, 0.1801], ["Ge", "4i", 0, 0, 0.4335], ["Ge", "4j", 0.5, 0, 0.3488]], "relaxed_in": "r²SCAN", "starting_structure": "a calculated one from the Alexandria database"}, "values": {"mean_charges_e": {"La": 1.33, "Ge": -1.0}, "charges_of_unlike_sites_e": {"La1": 1.41, "La2": 1.28, "Ge1": -0.87, "Ge2": -1.12}, "mean_basin_volumes_Å3": {"La": 24.8, "Ge": 26.3}}, "ground_state": {"method": "r²SCAN", "program": "our DFT code", "energy_above_hull_meV_per_atom": 41, "magnetic_order": "none"}, "notes_on_the_results": {"notes": ["The remaining notes are on the crystal's structure and ground state.", "Another structure of this formula, one built by analogy with a form of Tb₃Ge₄, in space group Cmcm, lies 12 meV per atom below the crystal."]}, "run_times": {"this_property": ["Our DFT code, r²SCAN single point with Bader charges (7 atoms, 512 k-points): 42 s on 4 vCPUs (Intel Xeon)."]}}